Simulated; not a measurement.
{"film": "amorphous In–Zn oxide (In:Zn = 1:5)", "defect": "an added water molecule", "series": "Water molecules in amorphous In–Zn oxide (In:Zn = 1:5), from site to site", "method": "Plane-wave PAW DFT in our DFT code, at the one k-point (¼, ¼, ¼) and at the film's own fixed lattice. r²SCAN found the structures, with the middle of a smooth cutoff at 330 eV in the searches and then at 540 eV. HSE06, DD-PBE0 and HISS are single points at those structures, at 510 eV. DD-PBE0 has 1/ε∞ = 0.253 of exact exchange, by the film's calculated ε∞, and HISS is a double range-separated hybrid. An even number of electrons was relaxed without spin, and then tested for a lower magnetic state in r²SCAN, but not in the hybrids. \"HSE06, relaxed\" is no single point, but has each structure converged again in HSE06. At each charge DFT relaxed starting structures about the site. Where a first round of those gave a form of the wanted sort, with an even number of electrons, a learned potential proposed more. The lowest form of that sort was taken, which needn't be the lowest in the cell. Where hops were searched, it then settled, step by step, into any lower minimum that it reaches with its charge kept, either over less than 0.2 eV or, if that minimum is no hop away, by a way no higher than its lowest hop. The film wasn't annealed about it. Only the neutral molecule was searched, whole or split into two hydroxyls. For those, each H in turn was also tried on every O within 6 Å of the chosen one, so they needn't be neighbours. The first starts lay within about 3.5 Å of the chosen O, and were followed wherever they relaxed to. No dispersion correction was added, which would lower a molecule's energy in the film. Its turning and rattling are treated as harmonic vibrations, which is crude in a wide void. A formation energy counts from the free molecule at rest. The edges are from a 2×2×2 mesh through Γ. Electrons that spread over more than a quarter of the atoms are the band's, and give no value. Atoms' charges and spins, lengths and harmonic wavenumbers are r²SCAN's, the last with all but the defect's own atoms held. A free energy adds the ideal gases, those atoms' modes and an O₂'s spin states, less the chosen O's three modes for each O of the film that those atoms include or replace, and no other change in the film's vibrations or edges. To see whether the glass itself had relaxed, each of r²SCAN's forms was undone and relaxed, which can miss a gain. A form one hop away wasn't, and may include one. It's the end of a hop that was recorded, and others may end lower. In, Ga and Zn count as bonded to O, F or N within 2.65, 2.35 and 2.5 Å, and to Cl within 0.35 more. Two anions are bonded within 2.1 Å, or 2.3 with Cl. A metal's count of O leaves out an added O₂. Its bond to O is broken or made if it passes that length by 0.15 Å on both sides. Coordinates are in Å from the middle of the defect's anions, or from the O that has most of a lone hole, as are a form's distances to the chosen site and to other forms. The film's change leaves out any atom that is added or taken out, with its bonds.", "film's_making": "The film is modelled by 6 cubic, periodic and stoichiometric cells of 150 atoms, with no surface and no hydrogen of their own. A learned potential cooled each from a melt, at 30 K/ps from 1,900 to 700 K, at no pressure. Most compositions were cooled more slowly, but those like this one then tend to crystallise. 2 more of this film's cells were dropped for beginning to crystallise. r²SCAN relaxed the cells to zero pressure, though a cube keeps a shear stress of about 1 GPa, and aged them: it put a vacancy (neutral, and +2) or a proton at each O, or a hydride beside each metal atom, relaxed, undid that and relaxed again, and kept any form that was over 0.04 eV lower with no O–O or metal–metal bond. A wider search can still find lower ones. A sputtered or ALD film isn't made so, and its structure may differ.", "known_errors": "At 30 sites of ten such defects in three compositions, r²SCAN's search was repeated with up to twice the starts and other random shakes. Of their 55 forms, 51 kept their energy within 0.05 eV. The other four differed by 0.3 to 0.5 eV (20 to 35% of r²SCAN's mean gap), two each way, so a search can miss a lower form. In cells four times as large, relaxed again in r²SCAN at the lower cutoff and with no new search, 55 formation energies moved by 0.13 eV, and 39 levels by 0.12 (root mean squares; both about 9% of that gap). Those of charged added O, of two holes and of two trapped electrons moved by up to 0.5. At the same structures, 16 r²SCAN levels differed in VASP by 0.04 eV, and 47 formation energies by 0.08 (root mean squares; 3 and 6% of that gap).", "lab_check": "No energy or level of this defect in an amorphous film was compared with a measurement, so those and their trends with composition are unchecked. In crystals, the enthalpies of making Zn(OH)₂, GaOOH and In(OH)₃ from their metals' oxides and water vapour were compared with measured ones, at 298 K and with r²SCAN's harmonic modes. HSE06's were 20% off (0.14 eV for each H₂O; a root mean square), within our bar of 0.2 eV, DD-PBE0's 19%, HISS's 18% and r²SCAN's 6%. HSE06's changes between metals were off by 97% of the measured changes (0.2 eV), which misses our bar of 50%, mostly as it binds GaOOH's water too weakly. The other hybrids' were about as far off, and r²SCAN's by 25%.", "cell": {"atoms": "In12 Zn60 O78", "side_Å": 12.24, "film's_density_g/cm³": 5.92}, "site": "cell 2, site 92, an O that was chosen beside its cell's widest void", "cell's_gap_eV": {"r²SCAN": 0.86, "HSE06": 1.95, "DD-PBE0": 2.67, "HISS": 2.81, "HSE06, relaxed": 1.99}, "charges": [{"charge": "0", "starting_structures": "172", "it_is": "two hydroxyls", "its_anions": [{"atom": "O", "its_metals_(and_how_many_O_each_has)": "Zn at 2.05 Å (4 O), Zn at 2.06 Å (4 O), Zn at 2.21 Å (5 O)", "Bader_charge_e": -1.24}, {"atom": "O", "its_metals_(and_how_many_O_each_has)": "Zn at 1.95 Å (4 O), Zn at 2.01 Å (4 O), Zn at 2.05 Å (5 O)", "Bader_charge_e": -1.32}], "hydrogen": [{"nearest_O_Å": 0.97, "next_O_Å": 2.62, "between_those_O_Å": 3.53, "nearest_O's_metals": "Zn at 2.05 Å (4 O), Zn at 2.06 Å (4 O), Zn at 2.21 Å (5 O)", "other_H_Å": 3.729, "Bader_charge_e": 0.55}, {"nearest_O_Å": 1.036, "next_O_Å": 1.38, "between_those_O_Å": 2.41, "nearest_O's_metals": "Zn at 1.95 Å (4 O), Zn at 2.01 Å (4 O), Zn at 2.05 Å (5 O)", "other_H_Å": 3.729, "Bader_charge_e": 0.64}], "from_the_chosen_site_Å": 5.03, "film's_change": {"furthest_move": "Zn by 1.36 Å", "move_over_0.5_Å": "2 Zn and 2 O", "bonds_broken": "3 Zn–O", "bonds_made": "2 Zn–O"}, "its_own_atoms'_wavenumbers_cm⁻¹": [3678, 2274, 1254, 1095, 893, 639, 548, 388, 380, 344, 320, 219], "formation_energy_eV": {"r²SCAN": -0.36, "HSE06": -0.02, "DD-PBE0": -0.04, "HISS": -0.2, "HSE06, relaxed": -0.02}, "to_add_for_a_free_energy_eV": {"against": "0.01 bar of H₂O", "100 °C": 0.82}, "lowest_form_of_the_other_sort": {"it_is": "a whole molecule", "its_anions": [{"atom": "O", "its_metals_(and_how_many_O_each_has)": "Zn at 2.13 Å (4 O)", "Bader_charge_e": -1.3}], "hydrogen": [{"nearest_O_Å": 1.055, "next_O_Å": 1.37, "between_those_O_Å": 2.41, "nearest_O's_metals": "Zn at 2.13 Å (4 O)", "other_H_Å": 1.685, "Bader_charge_e": 0.63}, {"nearest_O_Å": 0.977, "next_O_Å": 1.72, "between_those_O_Å": 2.6, "nearest_O's_metals": "Zn at 2.13 Å (4 O)", "other_H_Å": 1.685, "Bader_charge_e": 0.6}], "from_the_chosen_site_Å": 2.73, "film's_change": {"furthest_move": "Zn by 0.53 Å", "move_over_0.5_Å": "1 Zn", "bonds_broken": "1 Zn–O"}, "its_own_atoms'_wavenumbers_cm⁻¹": [3411, 2102, 1498, 1136, 905, 708, 341, 316, 236], "formation_energy_eV": {"r²SCAN": 0.39, "HSE06": 0.72, "DD-PBE0": 0.7, "HISS": 0.6, "HSE06, relaxed": 0.72}, "to_add_for_a_free_energy_eV": {"against": "0.01 bar of H₂O", "100 °C": 0.82}}}], "two_hydroxyls_over_the_whole_molecule_eV": {"r²SCAN": -0.75, "HSE06": -0.74, "DD-PBE0": -0.75, "HISS": -0.8, "HSE06, relaxed": -0.75}, "notes": ["At charge 0, the film doesn't go back once the defect is undone, but in r²SCAN stays 0.12 eV over where it began."], "note_on_the_runs": "A run of rough relaxations has up to four, with the time of all and the steps of the longest.", "run_times": ["rough r²SCAN relaxations of a search, in our DFT code, 47 runs (150 to 153 atoms): 68 to 3,389 s each on 4 vCPUs (AMD EPYC, Intel Xeon).", "relaxations with a learned potential, and not DFT (153 atoms): 6 s on one shared H100.", "r²SCAN relaxation and single point, in our DFT code, 4 runs (150 to 153 atoms): 166 to 444 s each on 8 vCPUs (AMD EPYC, Intel Xeon).", "single points in HSE06, DD-PBE0, HISS, with the search for lower states, in our DFT code, 3 runs (150 to 153 atoms): 35 to 47 s each on one H100.", "HSE06 relaxation and single point, in our DFT code, 3 runs (150 to 153 atoms): 21 to 25 s each on one H100.", "r²SCAN force constants by finite differences, in our DFT code, 3 runs (150 to 153 atoms): 153 to 1,130 s each on 8 vCPUs (AMD EPYC, Intel Xeon).", "the molecule H₂O in each method, with its modes, in our DFT code (3 atoms): 249 s on 8 vCPUs (AMD EPYC).", "single points in r²SCAN, HSE06, DD-PBE0, HISS, with the search for lower states, in our DFT code (150 atoms): 101 s on one H100.", "single points in HSE06, with the search for lower states, in our DFT code (150 atoms): 36 s on one H100."]}